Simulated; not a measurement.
{"formula": "BaMo2O3(PO4)(P2O7)", "space_group": "Cc", "property": "a calculation that gave no result", "of": {"calculation": "a slab", "settings": {"faces": 3, "most_electrons": 3000, "hybrid_electrons": 1650, "states": true, "thickness": 12, "hybrid": true}, "face": "(1 0 1)"}, "method": {"name": "a slab, for the crystal as relaxed in r²SCAN+U (U = 2.7 eV on Mo)", "program": "dft"}, "notes": ["Those differ slightly, which adds to the error of any difference between the runs, and can by itself fail a check.", "The remaining notes are on the crystal's structure and ground state.", "The gap in r²SCAN+U may be too narrow, but a U on Mo or W can also open a gap in a crystal that is really a metal.", "r²SCAN+U can choose the wrong magnetic order, or give one to a crystal that really has none.", "A U can give moments to a compound with one d electron that really has none, as it does the metal SrVO₃, and VO₂, whose ions really pair."], "caution": "The crystal's structure or ground state is in some doubt; see the notes after the results.", "structure": {"cell": {"a": 13.123, "b": 9.698, "c": 8.673, "beta": 99.54}, "sites": [["Ba", "4a", -0.0013, 0.0434, -0.0025], ["Mo", "4a", 0.1529, 0.3326, 0.3436], ["Mo", "4a", 0.348, 0.1506, 0.1687], ["P", "4a", 0.0087, 0.4313, 0.0031], ["P", "4a", 0.2207, 0.1146, 0.8079], ["P", "4a", 0.2842, 0.3926, 0.6966], ["O", "4a", 0.0552, 0.3327, 0.1376], ["O", "4a", 0.0812, 0.2284, 0.439], ["O", "4a", 0.0913, 0.4945, 0.9192], ["O", "4a", 0.1135, 0.0629, 0.7481], ["O", "4a", 0.2225, 0.2758, 0.7703], ["O", "4a", 0.2284, 0.4773, 0.2275], ["O", "4a", 0.2327, 0.2062, 0.2717], ["O", "4a", 0.2352, 0.1093, 0.9882], ["O", "4a", 0.2699, 0.3644, 0.5184], ["O", "4a", 0.3095, 0.0498, 0.7436], ["O", "4a", 0.3829, 0.3087, 0.1152], ["O", "4a", 0.3976, 0.394, 0.7585], ["O", "4a", 0.4402, 0.1632, 0.3872], ["O", "4a", 0.4511, 0.046, 0.0705]], "relaxed_in": "r²SCAN+U (U = 2.7 eV on Mo)", "starting_structure": "a calculated one from the Materials Project"}, "ground_state": {"method": "r²SCAN+U", "program": "dft", "energy_above_hull_meV_per_atom": 0, "magnetic_order": "ferromagnetic", "kind_of_order_is_decided_in_this_method": false}, "notes_on_the_results": {"notes": ["The slab of (1 0 1) gave no values. A run needed more time or memory than it was given.", "The remaining notes are on the crystal's structure and ground state.", "The magnetic order is undecided, since the lowest states are too close to rank with confidence.", "The gap depends on the order: in r²SCAN+U and on the same k-points, another state, with opposed spins and no net moment, has a gap that is 0.20 eV wider."]}, "run_times": {"this_calculation": ["The learned potential PET-OMat, first guess at the structure, which DFT may not use (40 atoms): 15 s on 4 vCPUs (AMD EPYC).", "The learned potential PET-OMat, screening and relaxations of candidate slabs, 4 runs: from 2.1 min (at most 96 atoms, 1 face) to 11 min (at most 200 atoms, 8 faces) on 16 vCPUs (Intel Xeon), summing to 22 min.", "r²SCAN+U single point, 12 runs (spin-polarised): from 27 s (40 atoms, 3×3×3 k-mesh) to 61 min (120 atoms, 49 k-points, cell with vacuum) on 16 vCPUs, summing to 2.2 h.", "r²SCAN+U single point, 5 runs (120 atoms, 49 k-points, spin-polarised, cell with vacuum): 8.9 to 33 min each on 32 vCPUs (AMD EPYC), summing to 88 min.", "r²SCAN+U single point, unfinished (240 atoms, 24 k-points, spin-polarised, cell with vacuum): 2.1 h on 32 vCPUs (Intel Xeon).", "r²SCAN+U single point, 3 runs (9 k-points, spin-polarised, cell with vacuum): from 4.8 min (80 atoms) to 51 min (120 atoms) on 16 vCPUs (AMD EPYC), summing to 97 min.", "r²SCAN+U single point, 3 runs (spin-polarised, cell with vacuum): from 17 min (80 atoms, 49 k-points) to 2.3 h (120 atoms, 9 k-points) on 32 vCPUs, summing to 3.3 h.", "r²SCAN+U relaxation in a fixed cell, 7 runs (spin-polarised): from 75 s (40 atoms, 3×3×3 k-mesh, 8 steps) to 10 min (40 atoms, 392 k-points, 9 steps) on 16 vCPUs (AMD EPYC), summing to 38 min.", "r²SCAN+U relaxation in a fixed cell, 3 runs (spin-polarised): from 6.3 min (40 atoms, 441 k-points, 9 steps) to 36 min (120 atoms, 25 k-points, cell with vacuum, 27 steps) on 32 vCPUs (AMD EPYC), summing to 64 min.", "r²SCAN+U single point with band energies (120 atoms, 49 k-points, bands at 20 k-points, spin-polarised, cell with vacuum): 12 min on 32 vCPUs (AMD EPYC).", "r²SCAN+U single point with band energies (40 atoms, 18 k-points, bands at 1 k-point, spin-polarised): 16 s on 16 vCPUs (AMD EPYC).", "HSE06 single point with band energies (40 atoms, 18 k-points, bands at 2 k-points, spin-polarised): 2.5 min on 16 vCPUs (AMD EPYC).", "PBEsol+U single point, 2 runs (40 atoms, 9 k-points, spin-polarised): 28 to 43 s each on 4 vCPUs (AMD EPYC).", "PBEsol+U search for the lowest filling of the orbitals (40 atoms, 9 k-points, spin-polarised, light settings): 2.4 min on 4 vCPUs (AMD EPYC).", "HSE06 single point with band energies (40 atoms, 18 k-points, bands at 2 k-points, spin-polarised): 6.1 min on 32 vCPUs (AMD EPYC).", "HSE06 single point, 2 runs (80 atoms, 9 k-points, spin-polarised, cell with vacuum): 3.1 to 4.7 h each on 32 vCPUs (AMD EPYC).", "r²SCAN+U relaxation in a fixed cell, 3 runs (80 atoms, 4 k-points, spin-polarised, cell with vacuum): from 27 min (15 steps) to 38 min (16 steps) on 16 vCPUs (AMD EPYC), summing to 1.7 h.", "r²SCAN+U relaxation in a fixed cell, 2 runs (25 k-points, spin-polarised, cell with vacuum): 25 min (80 atoms, 4 steps) and 4.3 h (120 atoms, 15 steps) on 32 vCPUs.", "r²SCAN+U relaxation in a fixed cell, unconverged (80 atoms, 4 k-points, spin-polarised, cell with vacuum, 50 steps): 96 min on 16 vCPUs (AMD EPYC).", "r²SCAN+U single point, with its SCF unconverged (120 atoms, 9 k-points, spin-polarised, cell with vacuum): 50 min on 16 vCPUs (AMD EPYC).", "Together these used 808 vCPU-hours."]}}